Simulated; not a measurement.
{"material": "A free film of polar orthorhombic (Pca2₁) HfO2 with (111) faces, 8 layers of cations thick, at its crystal's own lattice, bare", "series": ["A free film of polar orthorhombic (Pca2₁) HfO2 with (111) faces, at its crystal's own lattice, bare. What changes is the thickness.", "A free film of HfO2 with faces that come from the fluorite cube's {111}, 8 layers of cations thick, at its crystal's own lattice, bare. What changes is the phase and its face.", "A free film of a compound in the phase polar orthorhombic (Pca2₁) with (111) faces, 8 layers of cations thick, at its crystal's own lattice, bare. What changes is the compound.", "A free film of polar orthorhombic (Pca2₁) HfO2 with (111) faces, 8 layers of cations thick, bare. What changes is the strain.", "A free film of polar orthorhombic (Pca2₁) HfO2 with (111) faces, 8 layers of cations thick, at its crystal's own lattice. What changes is what cancels the polarisation's bound charge.", "A free film of polar orthorhombic (Pca2₁) HfO2 with (111) faces, 8 layers of cations thick, at its crystal's own lattice, with both faces ended alike. What changes is the ending."], "method": "Plane-wave PAW DFT in VASP 6.6.1, with static nuclei and a 600 eV cutoff, on a neutral periodic film of Hf32O64 with 14 Å of vacuum and a dipole correction. It was cut from the crystal's r²SCAN+rVV10 structure (indexed on a cell of 5.225, 5.015 and 5.038 Å at 90.0°, 90.0° and 90.0°), with a face of 7.108 × 7.242 Å at 60.8°. Energies are on a 1×2 k-mesh that is shifted off Γ. Levels are on a 2×2 one with Γ, which can miss a band's edge, and so are HSE06's energies, as differences from r²SCAN+rVV10's. One-shot HSE06 is HSE06's energy and levels on r²SCAN+rVV10's orbitals, without self-consistency. There is no vibrational energy, substrate or electrode. The learned potential PET-MAD, with an electrostatic term of ours, relaxed 524 arrangements of a face on 1 cut between the layers of cations, with the inside held, and then 20 whole films. It also relaxed 1 start made from the forms that like films take at another thickness or strain, in a smaller cell or in a like compound. With steps from PET-MAD, r²SCAN+rVV10 relaxed 3 structures, and this is the lowest that keeps the phase. The others ended +0.03 and +0.29 eV from it. No larger cell was searched, and no other phase unless this film or a like one fell into it. Every atom was free, with no symmetry. The other functionals' values are single points on that structure and on its crystal's. Quantum ESPRESSO's are from its version 7.5, on PseudoDojo's norm-conserving files at 90 Ry. By our own marks, a film keeps its phase if at most a twentieth of its middle layers' bonds break, as few are new, and as vectors they lie within 0.35 Å of the crystal's on average. A bond that moves by over 1.2 Å counts as broken.", "known_errors": ["r²SCAN+rVV10's bare surface energies, as means over Wulff shapes, against 17 measured on oxides, nearly all by calorimetry on powders: 28% off on average (our mark is 25%), and 7 are too large in size; the changes between them are 79% off (mark 50%), and 37 of 49 go the right way. This missed our marks. The measurements disagree too: monoclinic ZrO2 has 3.45 J/m² by its heat of solution (Radha et al., 2009), and 1.93 by that of adsorbing water (Drazin and Castro, 2015).", "r²SCAN+rVV10's shifts of the outer atoms, against 18 from diffraction on TiO2, Al2O3, MgO and ZnO: 64% off on average (our mark is 40%), and 12 are too large in size; 16 of 18 have the right sign. This missed our marks.", "The crystals' ionisation energies in HSE06, one-shot or self-consistent, against 9 from photoemission on oxides and GaN: 7% off on average (our mark is 10%), and 3 are too large in size; the changes between them are 71% off (mark 50%), and 24 of 27 go the right way. This missed our marks.", "A search with twice the effort, from another seed, found a lower form, by over 0.02 J/m², in 0 of 40 bare films that keep their phase. The largest gain was 0.00 J/m², or 0% of their mean surface energy.", "The records give the forms so found, but a film with no such start may have missed as much.", "In PBEsol, Quantum ESPRESSO's energies for each area differ from VASP's by 1.1% on average, in 82 of our bare films.", "On average over the 348 of our bare HfO2 films that had both, one-shot HSE06 differs from self-consistent HSE06 by 0.3% in the energy for each area, +0.05 eV (+0.6%) in the ionisation energy and +0.13 eV (+2.5%) in the gap.", "Another code, our DFT code, with its own PAW files, puts the polar, antipolar and tetragonal crystals' r²SCAN+rVV10 energies over the monoclinic's within 2.1 meV per cation of VASP's, and within 3.5%."], "doubts": ["Some of these results are doubtful; see the notes after them."], "thickness_at_the_crystal's_density_nm": 2.35, "r²SCAN+rVV10_phase": "Of the 137 bonds that its middle has as cut, it has broken 0, and it has made 0 new. As vectors they lie 0.11 Å from the crystal's. The coordination there is 6.6. So it keeps its phase.", "energies": {"about": "The film's energy over that of its crystal, for the area of its two faces, so it's their mean.", "excess_energy_J_per_m2": {"r²SCAN+rVV10": 1.881, "r²SCAN": 1.61, "PBEsol": 1.532, "LDA": 1.786, "one-shot HSE06": 1.454, "PBEsol in Quantum ESPRESSO": 1.528, "spread_as_percent_of_the_main_value": 23}, "the_compound's_usual_phase": "monoclinic (P2₁/c)", "the_film's_energy_over_that_phase's_crystal_meV_per_cation": {"r²SCAN+rVV10": 374.4, "r²SCAN": 343.8, "PBEsol": 328.4, "LDA": 361.5, "one-shot HSE06": 326.6}, "its_own_crystal's_part_of_that_meV_per_cation": {"r²SCAN+rVV10": 44.8, "r²SCAN": 61.7, "PBEsol": 60.0, "LDA": 48.6, "one-shot HSE06": 71.9}}, "r²SCAN+rVV10_stress": {"about": "The film's stress beyond its crystal's, as the mean of its two faces. It's positive where a face would shrink, and x is along the cell's first axis.", "excess_stress_N_per_m": {"xx": 2.38, "yy": 2.75, "xy": 0.07}}, "r²SCAN+rVV10_polarisation": {"the_crystal's_bound_charge_by_formal_charges": "0.91 e on each face of the cell (33 μC/cm²), positive on the bottom", "cations'_mean_shift_against_the_anions_along_x_y_and_the_normal_A": {"in_the_crystal": [0.204, -0.114, -0.168], "in_the_film's_middle": [0.197, -0.096, -0.061]}, "about_that_shift": "The film's is the crystal's, plus the mean change in each middle cation's offset from the centre of the 8 anions that are its nearest in the unstrained crystal.", "that_shift_in_the_middle_along_the_crystal's_as_percent_of_it": 74}, "levels_eV": {"the_top's_vacuum_over_the_bottom's": {"r²SCAN+rVV10": 3.68, "r²SCAN": 3.68, "PBEsol": 3.34, "LDA": 3.32}, "about_the_edges": "Against the vacuum beside each face. The film's own edges are its last filled and first empty levels, wherever in the film they lie. The crystal's edges are those of the bulk, placed by the mean potential at the middle layers' cations, so they leave out surface states and confinement.", "the_film's_own_edges": {"r²SCAN+rVV10": {"top": {"ionisation_energy": 7.25, "electron_affinity": 5.87}, "bottom": {"ionisation_energy": 3.58, "electron_affinity": 2.2}, "gap": 1.38}, "one-shot HSE06": {"top": {"ionisation_energy": 7.99, "electron_affinity": 5.45}, "bottom": {"ionisation_energy": 4.32, "electron_affinity": 1.77}, "gap": 2.55}}, "the_crystal's_edges": {"r²SCAN+rVV10": {"top": {"ionisation_energy": 9.25, "electron_affinity": 4.27}, "bottom": {"ionisation_energy": 5.57, "electron_affinity": 0.6}, "gap": 4.98}, "one-shot HSE06": {"top": {"ionisation_energy": 10.0, "electron_affinity": 3.77}, "bottom": {"ionisation_energy": 6.33, "electron_affinity": 0.1}, "gap": 6.23}}, "a_triplet's_energy_over_this_state_in_r²SCAN+rVV10": "about 4.7. "}, "r²SCAN+rVV10_structure": {"about": "Coordinations are Hoppe's effective ones, with their weighted bond lengths. An anion's charge is Bader's, with its hydrogens'. A face's anions are those down to 1.2 Å under its outer layer of cations.", "space_group_within_0.05_A": "P1", "its_cut_leaves_two_like_faces": false, "the_crystal": {"coordination": 6.8, "bond_A": 2.131, "bader_charge_e": 2.67, "anions": ["4 O on 3 cations at 2.10 Å, -1.32 e", "4 O on 4 cations at 2.17 Å, -1.34 e"]}, "layers_of_cations_from_the_top": {"coordination": [5.7, 6.7, 6.6, 6.6, 6.6, 6.6, 6.7, 5.6], "bond_A": [2.106, 2.124, 2.122, 2.123, 2.123, 2.123, 2.122, 2.104], "bader_charge_e": [2.64, 2.67, 2.66, 2.66, 2.66, 2.66, 2.66, 2.63]}, "spacings_between_them_A": [2.943, 2.956, 2.958, 2.959, 2.959, 2.958, 2.945], "their_changes_from_the_crystal's_percent": [0.2, 0.6, 0.7, 0.7, 0.7, 0.6, 0.2], "each_face's_anions_and_any_foreign_ones_inside": {"top": ["2 O on 2 cations at 1.98 Å, -1.25 e", "4 O on 3 cations at 2.13 Å, -1.33 e", "2 O on 4 cations at 2.19 Å, -1.33 e"], "bottom": ["2 O on 2 cations at 2.04 Å, -1.31 e", "4 O on 3 cations at 2.14 Å, -1.34 e", "2 O on 4 cations at 2.17 Å, -1.34 e"]}, "cell_A": [[7.108, 0.0, 0.0], [3.538, 6.319, 0.0], [0.0, 0.0, 36.8]], "fractional_positions": {"O": "0.2722 0.2179 0.8096; 0.7616 0.9012 0.8030; 0.3285 0.8048 0.7983; 0.8102 0.2792 0.7971; 0.1584 0.5933 0.7795; 0.6874 0.6253 0.7621; 0.1382 0.1237 0.7520; 0.5349 0.2142 0.7519; 0.9472 0.8978 0.7302; 0.4197 0.5885 0.7221; 0.0082 0.4843 0.7188; 0.4863 0.9424 0.7161; 0.8208 0.2829 0.6984; 0.3490 0.3059 0.6813; 0.8081 0.8101 0.6737; 0.1951 0.8955 0.6714; 0.6054 0.5854 0.6499; 0.0788 0.2748 0.6410; 0.6658 0.1716 0.6377; 0.1490 0.6238 0.6364; 0.4820 0.9669 0.6188; 0.0098 0.9859 0.6011; 0.4639 0.4970 0.5930; 0.8553 0.5840 0.5911; 0.2661 0.2689 0.5692; 0.7365 0.9615 0.5609; 0.3262 0.8574 0.5577; 0.8091 0.3097 0.5564; 0.1417 0.6522 0.5382; 0.6693 0.6715 0.5207; 0.1230 0.1818 0.5125; 0.5155 0.2692 0.5106; 0.9249 0.9543 0.4889; 0.3961 0.6472 0.4805; 0.9856 0.5427 0.4773; 0.4688 0.9950 0.4759; 0.8011 0.3377 0.4578; 0.3287 0.3570 0.4403; 0.7827 0.8668 0.4322; 0.1749 0.9545 0.4302; 0.5845 0.6395 0.4084; 0.0548 0.3337 0.4001; 0.6453 0.2279 0.3970; 0.1282 0.6804 0.3955; 0.4599 0.0233 0.3775; 0.9884 0.0428 0.3602; 0.4418 0.5509 0.3516; 0.8338 0.6404 0.3495; 0.2439 0.3245 0.3280; 0.7139 0.0195 0.3202; 0.3068 0.9111 0.3167; 0.7870 0.3667 0.3149; 0.1195 0.7093 0.2971; 0.6492 0.7272 0.2794; 0.1007 0.2325 0.2712; 0.4930 0.3237 0.2689; 0.8942 0.0202 0.2490; 0.3789 0.6960 0.2388; 0.9698 0.5871 0.2381; 0.4450 0.0472 0.2360; 0.7651 0.4059 0.2076; 0.3006 0.3935 0.1958; 0.7627 0.9090 0.1930; 0.1391 0.0076 0.1904", "Hf": "0.0010 0.9359 0.7832; 0.4807 0.9768 0.7798; 0.0156 0.4020 0.7795; 0.4914 0.4934 0.7767; 0.6818 0.6230 0.7041; 0.6656 0.1116 0.7021; 0.1620 0.1605 0.6977; 0.1469 0.6513 0.6954; 0.3416 0.3038 0.6228; 0.3290 0.7942 0.6210; 0.8199 0.8482 0.6184; 0.8058 0.3393 0.6158; 0.0001 0.9893 0.5429; 0.9880 0.4800 0.5408; 0.4796 0.5332 0.5379; 0.4665 0.0234 0.5349; 0.6600 0.6742 0.4624; 0.6480 0.1651 0.4603; 0.1388 0.2186 0.4575; 0.1256 0.7092 0.4547; 0.3197 0.3596 0.3821; 0.3077 0.8495 0.3799; 0.7983 0.9033 0.3772; 0.7849 0.3950 0.3741; 0.9789 0.0453 0.3021; 0.9706 0.5319 0.2991; 0.4561 0.5879 0.2963; 0.4456 0.0790 0.2942; 0.6502 0.7271 0.2233; 0.6082 0.2212 0.2175; 0.1203 0.2602 0.2163; 0.0906 0.7863 0.2146"}}, "notes_on_the_results": {"doubts": ["By formal charges, the crystal's polarisation and any moved ions leave over 11 μC/cm² on each face. So its energy and stress include those of the field and the changed polarisation throughout it, and aren't its faces' own."]}, "run_times": ["a search of the faces with the learned potential PET-MAD, 2 runs (96 atoms): 299 to 500 s each on 16 vCPUs (Intel Xeon).", "relaxations with the learned potential PET-MAD (96 atoms): 76 s on 8 vCPUs (AMD EPYC).", "a film's PBEsol single point in Quantum ESPRESSO (96 atoms): 1,686 s on 32 vCPUs (AMD EPYC).", "a crystal's PBEsol single point in Quantum ESPRESSO (12 atoms): 82 s on 8 vCPUs (AMD EPYC)."]}